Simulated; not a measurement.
{"series": "recombinative desorption, as the face changes (reaction: Cl* + H* → HCl(g); crystal: 4H-SiC; cover of the other sites: H; site: an atom of a step's edge and a top atom bonded to it)", "what_changes": "the face", "about": "These values are gathered from the members' own records, and the series may have further members that aren't given here. A pair of members is compared in the methods that have both. The methods disagree on it if two put it in opposite orders, each by more than any stated margin, and it's otherwise too close to tell if one is within that margin. Signs are counted likewise. A percentage is null where the mean size is within the margin. Agreement between methods doesn't show that they're right.", "quantities": [{"quantity": "the largest rise on the whole way from the reactants to the products, any desorption included, in eV", "methods_and_checks": [{"for": ["(000-1) with bilayer steps, at an atom of a step's edge and a top atom bonded to it (Si–Cl and C–H)"], "about": "Plane-wave PAW DFT on slabs in the DFT code, with no zero-point terms. A learned potential proposed the structures, r²SCAN+rVV10 converged them, and any other method is a single point on those. This sort of step missed our check against measurements. Against 6 measured barriers to the desorption of H₂ from Si, Ge and diamond, and of HCl and HBr from Ge, with zero-point terms added and the lowest of our mechanisms for each, r²SCAN+rVV10 was off by 0.33 eV on average (15% of their mean size), and too high in 4. On the same structures the error was 0.34 eV (15%) in HSE06-D3(BJ), 0.43 eV (19%) in rev-vdW-DF2, 0.49 eV (21%) in RPBE. Of 8 differences over 0.3 eV between those cases, r²SCAN+rVV10 had the right sign in 8, and was off by 0.63 eV (39%) on average. Most of the references rest on desorption peaks with an assumed prefactor, and are uncertain by about 15%. The largest misses, on diamond, are each for one mechanism. RPBE has no dispersion term, so can put a state that dispersion binds, as it does a large adsorbed molecule, far too high. The methods' agreement is therefore also counted without it."}, {"for": ["(0001) with bilayer steps, at an atom of a step's edge and a top atom bonded to it (C–Cl and Si–H)"], "about": "Plane-wave PAW DFT on slabs in the DFT code, with no zero-point terms. A learned potential proposed the structures, r²SCAN+rVV10 converged them, and any other method is a single point on those. This sort of step missed our check against measurements. Against 6 measured barriers to the desorption of H₂ from Si, Ge and diamond, and of HCl and HBr from Ge, with zero-point terms added and the lowest of our mechanisms for each, r²SCAN+rVV10 was off by 0.33 eV on average (15% of their mean size), and too high in 4. On the same structures the error was 0.34 eV (15%) in HSE06-D3(BJ), 0.43 eV (19%) in rev-vdW-DF2, 0.49 eV (21%) in RPBE. Of 8 differences over 0.3 eV between those cases, r²SCAN+rVV10 had the right sign in 8, and was off by 0.63 eV (39%) on average. Most of the references rest on desorption peaks with an assumed prefactor, and are uncertain by about 15%. The largest misses, on diamond, are each for one mechanism. RPBE has no dispersion term, so can put a state that dispersion binds, as it does a large adsorbed molecule, far too high. The methods' agreement is therefore also counted without it. A value “on a cluster” is a hybrid's on the slab, corrected to the named method on a cluster that is cut from it, and so isn't independent of that hybrid's."}], "members": [{"member": "(000-1) with bilayer steps, at an atom of a step's edge and a top atom bonded to it (Si–Cl and C–H)", "note": "Its own record lists a doubt.", "r²SCAN+rVV10": 3.96, "HSE06-D3(BJ)": 4.04, "rev-vdW-DF2": 3.74, "RPBE": 3.34, "ωB97M-V": 4.06}, {"member": "(0001) with bilayer steps, at an atom of a step's edge and a top atom bonded to it (C–Cl and Si–H)", "note": "Its own record lists a doubt.", "r²SCAN+rVV10": 4.07, "HSE06-D3(BJ)": 4.12, "rev-vdW-DF2": 3.83, "RPBE": 3.37, "ωB97M-V on a cluster": 4.13}], "agreement": {"margin": 0.03, "all methods but RPBE and ωB97M-V on a cluster": {"on_each_member's_sign": {"agree": 2, "disagree": 0}, "on_each_pair's_order": {"agree": 1, "disagree": 0}}, "all methods": {"on_each_member's_sign": {"agree": 2, "disagree": 0}, "on_each_pair's_order": {"agree": 0, "disagree": 0, "too_close_to_tell": 1}}, "HSE06-D3(BJ) against r²SCAN+rVV10": {"on_each_member's_sign": {"agree": 2, "disagree": 0}, "on_each_pair's_order": {"agree": 1, "disagree": 0}, "mean_difference": 0.065, "mean_absolute_difference_as_percent_of_the_mean_size": 1.6, "mean_absolute_difference_in_changes_between_members_as_percent_of_their_mean_size": 27.3}, "rev-vdW-DF2 against r²SCAN+rVV10": {"on_each_member's_sign": {"agree": 2, "disagree": 0}, "on_each_pair's_order": {"agree": 1, "disagree": 0}, "mean_difference": -0.23, "mean_absolute_difference_as_percent_of_the_mean_size": 5.7, "mean_absolute_difference_in_changes_between_members_as_percent_of_their_mean_size": 18.2}, "RPBE against r²SCAN+rVV10": {"on_each_member's_sign": {"agree": 2, "disagree": 0}, "on_each_pair's_order": {"agree": 0, "disagree": 0, "too_close_to_tell": 1}, "mean_difference": -0.66, "mean_absolute_difference_as_percent_of_the_mean_size": 16.4, "mean_absolute_difference_in_changes_between_members_as_percent_of_their_mean_size": 72.7}}}, {"quantity": "the reaction energy, in eV", "methods_and_checks": [{"for": ["(000-1) with bilayer steps, at an atom of a step's edge and a top atom bonded to it (Si–Cl and C–H)"], "about": "Plane-wave PAW DFT on slabs in the DFT code, with no zero-point terms. A learned potential proposed the structures, r²SCAN+rVV10 converged them, and any other method is a single point on those. This sort of step missed our check against measurements. Against 6 measured barriers to the desorption of H₂ from Si, Ge and diamond, and of HCl and HBr from Ge, with zero-point terms added and the lowest of our mechanisms for each, r²SCAN+rVV10 was off by 0.33 eV on average (15% of their mean size), and too high in 4. On the same structures the error was 0.34 eV (15%) in HSE06-D3(BJ), 0.43 eV (19%) in rev-vdW-DF2, 0.49 eV (21%) in RPBE. Of 8 differences over 0.3 eV between those cases, r²SCAN+rVV10 had the right sign in 8, and was off by 0.63 eV (39%) on average. Most of the references rest on desorption peaks with an assumed prefactor, and are uncertain by about 15%. The largest misses, on diamond, are each for one mechanism. RPBE has no dispersion term, so can put a state that dispersion binds, as it does a large adsorbed molecule, far too high. The methods' agreement is therefore also counted without it."}, {"for": ["(0001) with bilayer steps, at an atom of a step's edge and a top atom bonded to it (C–Cl and Si–H)"], "about": "Plane-wave PAW DFT on slabs in the DFT code, with no zero-point terms. A learned potential proposed the structures, r²SCAN+rVV10 converged them, and any other method is a single point on those. This sort of step missed our check against measurements. Against 6 measured barriers to the desorption of H₂ from Si, Ge and diamond, and of HCl and HBr from Ge, with zero-point terms added and the lowest of our mechanisms for each, r²SCAN+rVV10 was off by 0.33 eV on average (15% of their mean size), and too high in 4. On the same structures the error was 0.34 eV (15%) in HSE06-D3(BJ), 0.43 eV (19%) in rev-vdW-DF2, 0.49 eV (21%) in RPBE. Of 8 differences over 0.3 eV between those cases, r²SCAN+rVV10 had the right sign in 8, and was off by 0.63 eV (39%) on average. Most of the references rest on desorption peaks with an assumed prefactor, and are uncertain by about 15%. The largest misses, on diamond, are each for one mechanism. RPBE has no dispersion term, so can put a state that dispersion binds, as it does a large adsorbed molecule, far too high. The methods' agreement is therefore also counted without it. A value “on a cluster” is a hybrid's on the slab, corrected to the named method on a cluster that is cut from it, and so isn't independent of that hybrid's."}], "members": [{"member": "(000-1) with bilayer steps, at an atom of a step's edge and a top atom bonded to it (Si–Cl and C–H)", "note": "Its own record lists a doubt.", "r²SCAN+rVV10": 3.96, "HSE06-D3(BJ)": 4.04, "rev-vdW-DF2": 3.74, "RPBE": 3.19, "ωB97M-V": 4.06}, {"member": "(0001) with bilayer steps, at an atom of a step's edge and a top atom bonded to it (C–Cl and Si–H)", "note": "Its own record lists a doubt.", "r²SCAN+rVV10": 1.83, "HSE06-D3(BJ)": 1.92, "rev-vdW-DF2": 1.78, "RPBE": 1.15, "ωB97M-V on a cluster": 1.92}], "agreement": {"margin": 0.03, "all methods but RPBE and ωB97M-V on a cluster": {"on_each_member's_sign": {"agree": 2, "disagree": 0}, "on_each_pair's_order": {"agree": 1, "disagree": 0}}, "all methods": {"on_each_member's_sign": {"agree": 2, "disagree": 0}, "on_each_pair's_order": {"agree": 1, "disagree": 0}}, "HSE06-D3(BJ) against r²SCAN+rVV10": {"on_each_member's_sign": {"agree": 2, "disagree": 0}, "on_each_pair's_order": {"agree": 1, "disagree": 0}, "mean_difference": 0.085, "mean_absolute_difference_as_percent_of_the_mean_size": 2.9, "mean_absolute_difference_in_changes_between_members_as_percent_of_their_mean_size": 0.5}, "rev-vdW-DF2 against r²SCAN+rVV10": {"on_each_member's_sign": {"agree": 2, "disagree": 0}, "on_each_pair's_order": {"agree": 1, "disagree": 0}, "mean_difference": -0.135, "mean_absolute_difference_as_percent_of_the_mean_size": 4.7, "mean_absolute_difference_in_changes_between_members_as_percent_of_their_mean_size": 8.0}, "RPBE against r²SCAN+rVV10": {"on_each_member's_sign": {"agree": 2, "disagree": 0}, "on_each_pair's_order": {"agree": 1, "disagree": 0}, "mean_difference": -0.725, "mean_absolute_difference_as_percent_of_the_mean_size": 25.0, "mean_absolute_difference_in_changes_between_members_as_percent_of_their_mean_size": 4.2}}}]}